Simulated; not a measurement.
{"formula": "BiMnO3", "space_group": "Pnma", "property": "vacancy", "of": {"defect": "Mn vacancy", "charge": 0}, "method": {"name": "r²SCAN+U (U = 1.7 eV on Mn) supercell, relaxed in a fixed cell", "program": "dft", "known_error": ""}, "notes": ["It is in a ferromagnetic supercell of 80 atoms that repeats every 11.0 Å.", "With a U, the energy of elemental Mn has a shift that is fitted to measured formation enthalpies.", "In the compound the chemical potential of Mn is at most its element's, and wherever it is lower, the vacancy costs less by as much.", "Only the neutral defect was calculated, though in a crystal with a gap a charged one may cost less.", "The values leave out spin–orbit coupling.", "The remaining notes are on the crystal's structure and ground state.", "In our tests on oxides, the gap in r²SCAN with a U missed measured ones by 0.5 eV on average, and was about as often too wide as too narrow.", "r²SCAN+U can choose the wrong magnetic order, or give one to a crystal that really has none."], "structure": {"cell": {"a": 5.671, "b": 7.669, "c": 5.569}, "sites": [["Bi", "4c", 0.0389, 0.25, 0.4972], ["Mn", "4a", 0, 0, 0], ["O", "4c", 0.4715, 0.25, 0.6014], ["O", "8d", 0.2116, 0.5457, 0.6713]], "relaxed_in": "r²SCAN+U (U = 1.7 eV on Mn)", "starting_structure": "a calculated one from the Materials Project"}, "values": {"formation_energy_with_its_atom_put_in_its_element_eV": 3.33, "element_as": "Mn's fitted energy", "change_of_net_moment_muB": -7.0}, "ground_state": {"method": "r²SCAN+U", "program": "dft", "energy_above_hull_meV_per_atom": 32, "magnetic_order": "ferromagnetic"}, "notes_on_the_results": {"notes": ["Relaxing moves the nearest atoms: 6 O by between 0.04 Å inwards and 0.36 Å outwards. The distances that shorten by 0.4 Å or more, to under 3.6 Å, are 5 Bi–O from 2.78 to 2.25 Å, 5 Bi–O from 2.78 to 2.33 Å, 1 Bi–O from 3.36 to 2.37 Å and 2 O–O from 3.04 to 2.62 Å. One further Bi atom moves by 0.7 Å.", "The crystal's gap in r²SCAN+U is 0.42 eV, and the vacancy leaves no level deep in it, and no free electrons or holes.", "If Mn's charge in the crystal is +3, as was assumed, its vacancy leaves three holes. A U can hold them on single atoms, so relaxations were started with them on chosen atoms, and with none chosen. In the lowest, they go mainly to 2 Mn at 3.8 Å and 2 Mn at 4.0 Å from the empty site. The moment within those atoms' spheres is 2.8 to 2.9 μB, against 3.4 in the crystal. Of the three starts, one ended in that state. The start on 2 Mn at 3.8 Å and 1 Mn at 5.6 Å ended with them on 2 Mn at 3.8 Å and 2 Mn at 4.0 Å, 0.20 eV higher. The start with none chosen ended with them partly on 2 Mn at 4.0 Å and 1 Mn at 5.5 Å, 0.33 eV higher. No start put a lone hole on a single anion. Other placements may be lower.", "Relaxed again without the vacancy, the supercell stays 0.07 eV above the undistorted crystal, so the vacancy is set against the undistorted one, with only 0.05 eV taken off for that. One Mn lies 7.7 Å away, about as far as the supercell reaches, yet its bond to one O, which is 6.1 Å from the defect, goes from 1.95 to 2.14 Å. So the distortion may be that of the defect and its copies together, and a lone one's may differ. A learned potential (PET-OMat) gave DFT its first guess, and found no other low minimum by pushing the atoms around this vacancy. Four further starting structures for DFT had a new bond between two of the vacancy's anions, or one anion moved into the empty site. Those gave no clearly lower form. Also relaxed: the same site from a starting structure with an anion in the empty site, 0.08 eV higher (its largest move is Bi's 0.62 Å, its shortest new contact is Bi–O at 2.20 Å and its highest filled level lies about 0.2 eV above the valence band); the same site from a starting structure with bonded anions, 2.58 eV higher (its largest move is O's 1.06 Å, its shortest new contact is O–O at 1.46 Å and its highest filled level lies about 0.1 eV above the valence band); the same site from a starting structure with bonded anions, 2.72 eV higher (its largest move is O's 1.12 Å and its shortest new contact is O–O at 1.45 Å); the same site from a starting structure with an anion in the empty site, 2.79 eV higher.", "The remaining notes are on the crystal's structure and ground state.", "Another structure of this formula, one from the Materials Project in space group C2/c, lies 11 meV per atom below the crystal."]}, "run_times": {"this_property": ["The learned potential PET-OMat, relaxations of a supercell with a vacancy (79 atoms, 1 defect position): 80 s on 16 vCPUs (AMD EPYC).", "r²SCAN+U relaxation in a fixed cell, 16 runs (2×2×2 k-mesh, spin-polarised): from 2.5 min (79 atoms, 12 steps) to 17 min (79 atoms, 40 steps) on 16 vCPUs, summing to 1.7 h.", "r²SCAN+U single point (20 atoms, 32 k-points, spin-polarised): 22 s on 4 vCPUs (Intel Xeon).", "r²SCAN+U single point, 4 runs (spin-polarised): from 45 s (20 atoms, 192 k-points) to 10 min (79 atoms, 48 k-points) on 16 vCPUs (Intel Xeon), summing to 24 min.", "Together these used 35 vCPU-hours.", "Its runs, timed or not, include those on the perfect crystal, but not any shared ones behind its element's energy."]}}